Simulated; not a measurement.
{"formula": "Cu2TiSe3", "space_group": "P2_1/m", "property": "one free layer's structure and bands, and the energy to peel it off the crystal", "method": {"name": "r²SCAN+rVV10, with HSE06 for the gap that is marked so", "program": "dft", "known_error": "In our tests its exfoliation energies lay within the wide scatter of measurements for three crystals and 35% under the one measurement for a fourth, the gaps of 11 monolayers were on average a fifth narrower than tunnelling spectra give on a substrate (which itself narrows them), and the ionisation energies of three dichalcogenides were within 0.15 eV of the usual values on a substrate, so that with the narrow gaps their affinities came out 0.4 to 0.6 eV too large, while wide-gap BN's ionisation energy was 1.5 eV too small. Those tests were all without HSE06."}, "notes": ["X lies along the layer's a, and Y along its b.", "The layer's values leave out spin–orbit coupling.", "The shortest contact between the crystal's layers is Se–Se.", "The layer was relaxed with about 14 Å of vacuum between its images, keeping its symmetry, and wasn't tested for distortions or unstable vibrations. Its cell is converged to about 0.3% by its stress, with any steps made between relaxations in fixed cells.", "The space group and the ground state are the bulk crystal's, as are the sizes of the errors in the later notes, though their warnings about the method hold for the layer too.", "The remaining notes are on the crystal's structure and ground state.", "r²SCAN+rVV10 puts Cu's and Ag's filled d levels too high, so such a compound's gap is typically 0.6 to 1.1 eV too narrow, and can close."], "caution": "Some of these results are doubtful; see the notes after them.", "values": {"exfoliation_energy_meV_per_Å2": 19.5, "exfoliation_energy_meV_per_atom": 64, "layer_band_gap_eV": 0.31, "layer_gap_is_direct": null, "layer_least_direct_gap_eV": 0.33, "layer_least_direct_gap_at": "Γ", "layer_band_gap_hse06_eV": 0.96, "layer_ionisation_energy_eV": 5.12, "layer_electron_affinity_eV": 4.8, "layer_magnetic_order": "none", "layer_thickness_between_outermost_nuclei_Å": 3.35, "layer_strain_when_freed_percent": 0.0, "layer_spacing_in_the_crystal_Å": 6.17, "shortest_contact_between_layers_Å": 3.61}, "structure": {"free_layer": {"layer_group_in_its_standard_setting": "p2_1/m11", "cell": {"a": 3.629, "b": 10.831, "gamma": 90.0}, "columns": ["element", "x", "y", "height_Å"], "atoms": [["Cu", 0.75, 0.9662, -0.794], ["Cu", 0.75, 0.5843, -0.039], ["Cu", 0.25, 0.4157, 0.039], ["Cu", 0.25, 0.0338, 0.794], ["Ti", 0.75, 0.218, -0.245], ["Ti", 0.25, 0.782, 0.245], ["Se", 0.25, 0.0958, -1.674], ["Se", 0.75, 0.7554, -1.555], ["Se", 0.75, 0.4027, -1.548], ["Se", 0.25, 0.5973, 1.548], ["Se", 0.25, 0.2446, 1.555], ["Se", 0.75, 0.9042, 1.674]], "relaxed_in": "r²SCAN+rVV10"}, "bulk_crystal": {"cell": {"a": 6.97, "b": 3.629, "c": 9.771, "beta": 101.32}, "sites": [["Cu", "2e", 0.059, 0.25, 0.4263], ["Cu", "2e", 0.5939, 0.25, 0.0813], ["Ti", "2e", 0.2386, 0.25, 0.7089], ["Se", "2e", 0.5727, 0.25, 0.827], ["Se", "2e", 0.7169, 0.25, 0.4812], ["Se", "2e", 0.9388, 0.25, 0.1765]], "relaxed_in": "r²SCAN+rVV10", "starting_structure": "a calculated one from the Alexandria database"}}, "ground_state": {"method": "r²SCAN+rVV10", "program": "dft", "energy_above_hull_meV_per_atom": 32, "magnetic_order": "none"}, "notes_on_the_results": {"notes": ["The layer's gap comes out indirect, with its valence top at Y and its conduction bottom at Γ, but by under 0.1 eV, too little for the method to settle.", "In HSE06, by the DFT code, at the same positions and without spin–orbit coupling, the layer's gap is 0.96 eV, direct or nearly so. The crystal's gap in HSE06 is 0.90 eV.", "The remaining notes are on the crystal's structure and ground state.", "The crystal lies 32 meV per atom above another structure of this formula, one built by analogy with a form of Cu₂TiTe₃, in space group C2/m."]}, "run_times": {"this_property": ["r²SCAN+rVV10 single point, 9 runs (12 atoms, 162 k-points): 10 to 16 s each on 16 vCPUs (AMD EPYC), summing to 1.9 min.", "r²SCAN+rVV10 single point, 2 runs (12 atoms, 27 k-points, cell with vacuum): 17 to 20 s each on 4 vCPUs (AMD EPYC).", "r²SCAN+rVV10 relaxation in a fixed cell, 3 runs (12 atoms, 27 k-points, cell with vacuum): from 11 s to 13 s (both of those: 6 steps) on 16 vCPUs (AMD EPYC), summing to 36 s.", "r²SCAN+rVV10 single point with band energies, 2 runs (12 atoms, 27 k-points, cell with vacuum): 12 s (bands at 37 k-points) and 19 s (bands at 77 k-points) on 16 vCPUs (AMD EPYC).", "HSE06 single point with band energies (12 atoms, 18 k-points, bands at 1 k-point, cell with vacuum): 22 s on 32 vCPUs (AMD EPYC).", "HSE06 single point with band energies, 2 runs (12 atoms, 70 k-points): 36 s (bands at 4 k-points) and 36 s (bands at 9 k-points) on 16 vCPUs (AMD EPYC).", "HSE06 single point (12 atoms, 18 k-points, cell with vacuum): 54 s on 32 vCPUs (Intel Xeon).", "HSE06 single point (12 atoms, 70 k-points): 33 s on 16 vCPUs (AMD EPYC).", "Together these used 2.0 vCPU-hours."]}}